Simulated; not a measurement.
{"formula": "Sr2Pt9Al16", "space_group": "Immm", "property": "relaxed structure and formation energy", "method": {"name": "r²SCAN", "program": "dft", "known_error": "On alloys and other crystals with few anions or none in our tests, it missed measured formation enthalpies by 0.05 eV per atom and volumes by 1.5% on average. Its competing phases and elements may have used any of our builds. Put on one zero, their energies agreed within 0.13 meV per atom in nine of ten, but about one magnetic run in fifty ended in another state."}, "notes": ["A learned potential took the relaxation's first steps, and DFT finished it. No distortion of lower symmetry was looked for, except any that an order of spins or orbitals brings, so the crystal may be unstable against one.", "The values with spin–orbit coupling rest on a further run, with no atom moved. All the others leave it out.", "The hull is built from a list of measured and predicted phases of these elements, in the same method. Most of those were relaxed by a learned potential and then loosely by DFT, which in a few left the potential's cell as it was.", "In our tests the cohesive energies of 22 transition metals missed by 0.4 eV per atom on average, and a compound carries its elements' errors in proportion.", "The states at the Fermi level are averaged over about 0.1 eV.", "A label such as Pt1 counts that element's sites, in the structure's order.", "The formation energy is relative to fcc Sr (ferromagnetic in r²SCAN, unlike the real metal; the moments lower that metal by about 8 meV per Sr atom), fcc Pt and fcc Al.", "Our list of phases has no other structure of this formula, so none was compared."], "structure": {"cell": {"a": 4.174, "b": 11.959, "c": 18.409}, "sites": [["Sr", "4i", 0, 0, 0.2288], ["Pt", "2a", 0, 0, 0], ["Pt", "4h", 0, 0.2505, 0.5], ["Pt", "4j", 0.5, 0, 0.3793], ["Pt", "8l", 0, 0.3104, 0.3418], ["Al", "4g", 0, 0.3844, 0], ["Al", "4j", 0.5, 0, 0.0854], ["Al", "8l", 0, 0.1174, 0.3933], ["Al", "8l", 0, 0.1708, 0.0793], ["Al", "8l", 0, 0.3054, 0.2048]], "relaxed_in": "r²SCAN", "before_relaxation": {"source": "a guess, made by putting other elements into another crystal's structure, and relaxing or resizing it with learned potentials", "space_group": "Immm", "cell": {"a": 4.19, "b": 12.037, "c": 18.334}, "sites": [["Sr", "4i", 0, 0, 0.228], ["Pt", "2a", 0, 0, 0], ["Pt", "4h", 0, 0.2477, 0.5], ["Pt", "4j", 0.5, 0, 0.3786], ["Pt", "8l", 0, 0.3105, 0.3423], ["Al", "4g", 0, 0.3857, 0], ["Al", "4j", 0.5, 0, 0.0848], ["Al", "8l", 0, 0.1171, 0.3935], ["Al", "8l", 0, 0.1723, 0.0782], ["Al", "8l", 0, 0.3054, 0.2042]]}}, "values": {"formation_energy_eV_per_atom": -1.007, "energy_above_hull_meV_per_atom": 0, "cohesive_energy_eV_per_atom": 5.16, "band_gap_eV": 0.0, "states_at_fermi_level_per_eV_per_atom": 0.32, "unenhanced_sommerfeld_coefficient_mJ_per_K2_per_mol_of_atoms": 0.75, "density_g_per_cm3": 8.54, "volume_Å3_per_atom": 17.02, "magnetic_order": "none", "formation_energy_with_spin_orbit_eV_per_atom": -0.997, "band_gap_with_spin_orbit_eV": 0.0, "states_at_fermi_level_with_spin_orbit_per_eV_per_atom": 0.3, "dimensions_of_bonding": 3, "is_polar": false, "nearest_neighbours_Å": {"Pt–Al": 2.5, "Sr–Al": 3.34}, "neighbours": {"Sr": "12 Al at 3.34 to 3.68 Å and 6 Pt (4 at 3.34 and 2 at 3.47 Å)", "Pt1": "8 Al (4 at 2.51 and 4 at 2.61 Å) [cube]", "Pt2": "10 Al (8 at 2.53 to 2.72 and 2 at 3.37 Å) and 2 Pt at 3.00 Å", "Pt3": "8 Al (4 at 2.53, 2 at 2.62 and 2 at 2.80 Å) and 2 Sr at 3.47 Å", "Pt4": "7 Al at 2.50 to 2.65 Å, 1 Pt at 3.00 Å and 2 Sr at 3.34 Å", "Al1": "4 Pt (2 at 2.62 and 2 at 2.64 Å) and 7 Al (1 at 2.76, 4 at 2.87 and 2 at 2.94 Å)", "Al2": "6 Pt (2 at 2.61, 2 at 2.63 and 2 at 3.37 Å), 5 Al (4 at 2.92 and 1 at 3.14 Å) and 2 Sr at 3.37 Å", "Al3": "4 Pt (1 at 2.50 and 3 at 2.53 Å), 5 Al (1 at 2.81, 2 at 2.87 and 2 at 2.91 Å) and 1 Sr at 3.34 Å [2 more Al at 3.32 Å]", "Al4": "5 Pt (1 at 2.51, 2 at 2.55 and 2 at 2.72 Å), 5 Al (1 at 2.82, 3 at 2.92 and 1 at 2.94 Å) and 1 Sr at 3.43 Å [2 more Al at 3.32 Å]", "Al5": "4 Pt (1 at 2.52, 2 at 2.65 and 1 at 2.80 Å), 5 Al (1 at 2.82, 2 at 2.91 and 2 at 2.98 Å) and 3 Sr (2 at 3.36 and 1 at 3.68 Å)"}, "lowest_mixture_of_other_formulas": [{"formula": "Pt2Al3", "space_group": "P-3m1", "share_of_atoms": 0.444, "formation_energy_eV_per_atom": -1.083, "structure_is_from": "the Materials Project"}, {"formula": "Sr2Pt3Al8", "space_group": "P4_2/nmc", "share_of_atoms": 0.289, "formation_energy_eV_per_atom": -0.875, "structure_is_from": "OQMD"}, {"formula": "SrPt3Al5", "space_group": "Pnma", "share_of_atoms": 0.267, "formation_energy_eV_per_atom": -1.017, "structure_is_by_analogy": true}], "energy_above_that_mixture_meV_per_atom": -2}, "notes_on_the_results": {"notes": ["The relaxed crystal is itself among the listed phases, one built by analogy with a form of Ce₂Pt₉Al₁₆.", "No lower state came from starting with parallel spins."]}, "run_times": {"relaxation_and_ground_state": ["The learned potential PET-MAD, first guess at the structure, which DFT may not use (27 atoms): 11 s on 4 vCPUs (Intel Xeon).", "r²SCAN single point (27 atoms, 24 k-points, spin-polarised): 22 s on 4 vCPUs (AMD EPYC).", "r²SCAN single point, 4 runs (27 atoms): from 8 s (81 k-points, light settings) to 18 s (216 k-points) on 16 vCPUs (AMD EPYC), summing to 55 s.", "r²SCAN relaxation, 2 runs (27 atoms): 18 s (81 k-points, 6 steps) and 26 s (216 k-points, 4 steps) on 16 vCPUs (AMD EPYC).", "r²SCAN single point with band energies (27 atoms, 144 k-points, bands at 117 k-points): 28 s on 16 vCPUs (AMD EPYC).", "r²SCAN single point with density of states (27 atoms, 48 k-points, 384-point k-mesh for the density of states): 17 s on 16 vCPUs (AMD EPYC).", "r²SCAN+SOC single point with density of states (27 atoms, 48 k-points, 384-point k-mesh for the density of states): 67 s on 16 vCPUs (AMD EPYC).", "Together these used 58 vCPU-minutes."]}}